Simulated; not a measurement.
{"formula": "C4H14F5N2Sc", "space_group": "Ibam", "property": "Seebeck coefficient against doping and temperature", "of": {"carriers": "electrons"}, "method": {"name": "Boltzmann equation at a constant relaxation time, on HSE06's bands with spin–orbit coupling", "program": "The DFT code and BoltzTraP2 26.3.1", "known_error": "In our only tests with gaps over 1 eV in r²SCAN, on three oxides and TiCoSb, whose gaps reach 2.2 eV, it fell short of all 14 measured coefficients, typically by a third. Our tests had bands that were fitted to HSE06's levels at fewer k-points."}, "notes": ["Each mass is that of one parabolic band with as many electrons and the same conductivity or Seebeck coefficient.", "While one sign of carrier conducts, the coefficient depends on how the relaxation time changes with energy, and not on its length. The second set of values has scattering in proportion to the density of states, which in doped crystals missed measurements by more, nearly always falling short, and sometimes had the wrong sign.", "Doping only moves the Fermi level in the static crystal's bands, which is crude at 10²¹ per cm³. Phonon drag and polarons are left out, and whether the crystal can be so doped or so heated isn't calculated.", "The remaining notes are on the crystal's structure and ground state.", "The gap in r²SCAN+rVV10 is typically 20 to 30% too narrow, by our tests."], "caution": "Some of these results are doubtful; see the notes after them.", "structure": {"cell": {"a": 9.098, "b": 11.274, "c": 8.245}, "sites": [["N", "8j", 0.2127, 0.2837, 0], ["H", "8j", 0.2041, 0.1936, 0], ["H", "16k", 0.0066, 0.3046, 0.1075], ["H", "16k", 0.1386, 0.5, 0.1065], ["H", "16k", 0.2309, 0.1887, 0.3967], ["Sc", "4a", 0, 0, 0.25], ["C", "8j", 0.064, 0.3373, 0], ["C", "8j", 0.0757, 0.4714, 0], ["F", "4c", 0, 0, 0], ["F", "16k", 0.1551, 0.1258, 0.2412]], "relaxed_in": "r²SCAN+rVV10", "starting_structure": "a measured one from the Crystallography Open Database"}, "values": {"net_doping_per_cm3": [1e+18, 1e+19, 1e+20, 1e+21], "seebeck_coefficient_microvolt_per_K": {"300 K": [-792, -594, -395, -195], "600 K": [-834, -636, -437, -236], "900 K": [-851, -653, -454, -253]}, "seebeck_coefficient_with_scattering_by_density_of_states_microvolt_per_K": {"300 K": [-815, -617, -419, -221], "600 K": [-858, -659, -460, -259], "900 K": [-869, -671, -472, -270]}, "seebeck_coefficient_by_axis_microvolt_per_K": {"a": {"300 K": [-810, -611, -413, -217], "600 K": [-853, -655, -456, -254], "900 K": [-868, -669, -470, -268]}, "b": {"300 K": [-782, -584, -386, -190], "600 K": [-830, -632, -433, -233], "900 K": [-866, -667, -469, -270]}, "c": {"300 K": [-792, -594, -395, -194], "600 K": [-834, -636, -437, -236], "900 K": [-850, -652, -453, -252]}}, "conductivity_over_relaxation_time_1e18_per_ohm_m_s": {"300 K": [0.0069, 0.069, 0.69, 6.8], "600 K": [0.0069, 0.069, 0.69, 6.9], "900 K": [0.0067, 0.067, 0.67, 6.7]}, "conductivity_over_relaxation_time_by_axis_1e18_per_ohm_m_s": {"a": {"300 K": [0.00056, 0.0056, 0.056, 0.58], "600 K": [0.00066, 0.0066, 0.066, 0.69], "900 K": [0.0007, 0.007, 0.07, 0.71]}, "b": {"300 K": [0.00052, 0.0052, 0.051, 0.49], "600 K": [0.00049, 0.0049, 0.049, 0.48], "900 K": [0.00048, 0.0048, 0.048, 0.48]}, "c": {"300 K": [0.019, 0.2, 1.9, 19], "600 K": [0.019, 0.19, 1.9, 19], "900 K": [0.019, 0.19, 1.9, 19]}}, "fermi_level_above_the_conduction_band_bottom_eV": {"300 K": [-0.18, -0.12, -0.06, 0.01], "600 K": [-0.4, -0.28, -0.16, -0.03], "900 K": [-0.63, -0.45, -0.27, -0.08]}, "conductivity_mass_in_electron_masses": {"300 K": [4.1, 4.1, 4.1, 4.1], "600 K": [4.1, 4.1, 4.1, 4.1], "900 K": [4.2, 4.2, 4.2, 4.2]}, "seebeck_mass_in_electron_masses": {"300 K": [10, 10, 10, 9.2], "600 K": [7.0, 7.0, 7.0, 6.5], "900 K": [5.3, 5.3, 5.3, 5.0]}, "highest_power_factor_over_relaxation_time_1e10_W_per_m_K2_s": {"300 K": 26, "600 K": 38, "900 K": 43}, "doping_at_that_power_factor_per_cm3": {"300 K": 1e+21, "600 K": 1e+21, "900 K": 1e+21}, "seebeck_coefficient_at_that_power_factor_microvolt_per_K": {"300 K": -195, "600 K": -236, "900 K": -253}, "gap_of_these_bands_eV": 8.81}, "ground_state": {"method": "r²SCAN+rVV10", "program": "dft", "energy_above_hull_meV_per_atom": 45, "magnetic_order": "none"}, "notes_on_the_results": {"notes": ["HSE06's levels were calculated at every k-point. A rough fit to them, from r²SCAN's bands, served only to choose the first of those k-points.", "The bands have a gap of 8.81 eV, against a gap of 7.25 eV in r²SCAN with spin–orbit coupling.", "Within 0.3 eV of their bottom, the conduction bands have minima at Γ (one valley, shared by 3 bands).", "The sums count the calculated bands' states within 1.2 eV of the band edges, with BoltzTraP2's limit on the Fermi function's argument (fd._FD_XMAX) set to 60. For the second set, our script finds the mean squared velocity at each energy in bins of 0.005 meV, on up to eight randomly shifted k-meshes.", "BoltzTraP2 interpolated the bands from 109 k-points that symmetry leaves distinct, and misses further points near the edges by about 1 meV. As a check, the sums were repeated with those further points in the interpolation, with other random shifts. That changes the given tables of Seebeck coefficients and conductivities by 3% or less, with a coefficient's size taken as at least 86 μV/K and at most 500.", "The values without an axis are for grains of all orientations side by side. It can conduct under 5% as well along a and along b as it does at best, so the coefficient there is of little use.", "The highest power factor is sought among the dopings of 10¹⁷ to 10²¹ per cm³ that give the coefficient the carriers' own sign, and leave the Fermi level within 0.5 eV of the gap. At 300, 600 and 900 K it is still rising at one of those limits."]}, "run_times": {"this_property": ["r²SCAN single point (52 atoms, 3×3×3 k-mesh): 13 s on 4 vCPUs (AMD EPYC).", "r²SCAN single point (52 atoms, 96 k-points): 10 s on 16 vCPUs (AMD EPYC).", "r²SCAN single point with band energies, 2 runs (52 atoms, 3×3×3 k-mesh): 10 s (bands at 28 k-points) and 12 s (bands at 56 k-points) on 16 vCPUs (AMD EPYC).", "r²SCAN+SOC single point with band energies, 6 runs (52 atoms, 3×3×3 k-mesh): from 15 s (bands at 5 k-points) to 1.8 min (bands at 59 k-points) on 16 vCPUs, summing to 4.3 min.", "Gaussian-process model of a hybrid's correction to the bands, 5 runs: 1 to 3 s each on 4 vCPUs (AMD EPYC), summing to 11 s.", "HSE06+SOC single point with band energies, 4 runs (52 atoms, 2×2×2 k-mesh, light settings): from 1.8 min (bands at 12 k-points) to 3.1 min (bands at 18 k-points) on 32 vCPUs (Intel Xeon), summing to 10 min.", "HSE06+SOC single point with band energies, 4 runs (52 atoms, 2×2×2 k-mesh, light settings): from 83 s (bands at 4 k-points) to 29 min (bands at 71 k-points) on 32 vCPUs (Intel Xeon), summing to 81 min.", "BoltzTraP2, band interpolation and Boltzmann transport, 2 runs (52 atoms, 32 bands): 52 s (109 irreducible k-points) and 55 s (141 irreducible k-points) on 4 vCPUs (AMD EPYC).", "BoltzTraP2, band interpolation and search for valleys (52 atoms, 32 bands, 109 irreducible k-points): 3 s on 4 vCPUs (AMD EPYC).", "Together these used 50 vCPU-hours."]}}